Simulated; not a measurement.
{"formula": "TlCuZrTe2Se", "space_group": "Cmcm", "property": "a calculation that gave no result", "of": {"calculation": "an absorption spectrum with spin–orbit coupling", "settings": {"gap": "HSE06", "wavelength": 589, "thickness": 500}}, "method": {"name": "an absorption spectrum with spin–orbit coupling, for the crystal as relaxed in r²SCAN+rVV10", "program": "dft"}, "notes": ["The remaining notes are on the crystal's structure and ground state.", "The ground state's two gaps alone don't show whether spin–orbit coupling has inverted the bands.", "r²SCAN+rVV10 puts Cu's and Ag's filled d levels too high, so such a compound's gap is typically 0.6 to 1.1 eV too narrow, and can close."], "structure": {"cell": {"a": 4.006, "b": 15.09, "c": 10.346}, "sites": [["Tl", "4c", 0, 0.2652, 0.25], ["Cu", "4c", 0, 0.532, 0.25], ["Zr", "4a", 0, 0, 0], ["Te", "8f", 0, 0.3643, 0.552], ["Se", "4c", 0, 0.9397, 0.25]], "relaxed_in": "r²SCAN+rVV10", "starting_structure": "a calculated one from the Open Quantum Materials Database"}, "ground_state": {"method": "r²SCAN+rVV10", "program": "dft", "energy_above_hull_meV_per_atom": 0, "magnetic_order": "none"}, "notes_on_the_results": {"notes": ["With spin–orbit coupling r²SCAN's bands have no gap, against 0.08 eV without it, and a metal's spectrum with the coupling hasn't been set up here."]}, "run_times": {"this_calculation": ["r²SCAN single point (12 atoms, 48 k-points): 16 s on 4 vCPUs (Intel Xeon).", "r²SCAN single point (12 atoms, 288 k-points): 17 s on 16 vCPUs (Intel Xeon).", "r²SCAN single point with band energies (12 atoms, 144 k-points, bands at 160 k-points): 26 s on 16 vCPUs (Intel Xeon).", "r²SCAN single point with band energies, 2 runs (12 atoms, 144 k-points, bands at 4 k-points): 25 to 29 s each on 4 vCPUs (Intel Xeon).", "r²SCAN+SOC single point with band energies (12 atoms, 120 k-points, with a search for the band edges over many further k-points): 25 s on 16 vCPUs (AMD EPYC).", "Together these used 23 vCPU-minutes."]}}